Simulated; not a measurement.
{"formula": "Mg5Te4S", "space_group": "I-4m2", "property": "piezoelectric response", "method": {"name": "r²SCAN+rVV10, from the Berry phases and stresses of strained cells, the Born charges and the vibrations at Γ, at 0 K, with the response to a field in r²SCAN", "program": "dft", "known_error": "In our tests of r²SCAN on three crystals like wurtzite, d₃₃ was 2 to 20% from the measured one, and a soft crystal's coefficients, or those whose electrons' and atoms' parts largely cancel, can be much further off."}, "notes": ["The coefficients are the independent ones of one domain, in Voigt's notation, with x along a and y in the plane of a and b. e is for a held strain, and d for a free crystal.", "The values leave out spin–orbit coupling.", "The remaining notes are on the crystal's structure and ground state.", "The gap in r²SCAN+rVV10 is typically 20 to 30% too narrow, by our tests.", "With spin–orbit coupling a gap in r²SCAN+rVV10 is usually too narrow, so it needn't be nearer the real one than the gap without."], "values": {"largest_longitudinal_e_C_per_m2": 0.22, "largest_longitudinal_d_pC_per_N": 5.6, "largest_shear_d_pC_per_N": 10.7, "size_of_hydrostatic_d_pC_per_N": 0.0, "largest_longitudinal_g_mV_m_per_N": 85.3, "largest_thickness_coupling_k2_percent": 1.1, "largest_shear_thickness_coupling_k2_percent": 3.0, "largest_clamped_film_e31f_C_per_m2": 0.22, "largest_harvesting_figure_GPa": 0.7, "e_C_per_m2": {"e15": -0.18, "e31": -0.22}, "d_pC_per_N": {"d15": -9.3, "d31": -5.4}, "elastic_constants_GPa": {"C11": 66.3, "C12": 26.0, "C13": 36.6, "C33": 47.7, "C44": 19.5, "C66": 10.2}}, "structure": {"cell": {"a": 4.467, "c": 30.93}, "sites": [["Mg", "2a", 0, 0, 0], ["Mg", "4e", 0, 0, 0.2126], ["Mg", "4e", 0, 0, 0.3932], ["Te", "4f", 0, 0.5, 0.0534], ["Te", "4f", 0, 0.5, 0.6599], ["S", "2c", 0, 0.5, 0.25]], "relaxed_in": "r²SCAN+rVV10", "starting_structure": "a calculated one, made by putting other elements into a structure from the Materials Project or the Crystallography Open Database and relaxing it with the learned potential PET-OMat"}, "ground_state": {"method": "r²SCAN+rVV10", "program": "dft", "energy_above_hull_meV_per_atom": 38, "magnetic_order": "none"}, "notes_on_the_results": {"notes": ["The longitudinal e is largest in size along (x, y, z) = (0.82, 0.00, 0.58), at −0.22 C/m². Of that, +0.48 comes from the electrons with the atoms held, and −0.70 from the atoms' shifts.", "A plate's most nearly longitudinal thickness vibration has a coupling k² of up to 1.1%, with the plate's normal along (x, y, z) = (0.81, 0.00, 0.59). Along it, the static permittivity with the cell held is 7.3, and the stiffness against stretching is 68 GPa. A shear thickness vibration's k² is up to 3.0%, with the normal along (x, y, z) = (0.50, 0.50, 0.71). Its motion is along (x, y, z) = (0.71, −0.71, 0.00), with an e of 0.20 C/m² in size and a stiffness at zero field of 19.9 GPa. The static permittivity along that normal is 7.3.", "In a film that its substrate holds in the plane, the transverse coefficient e₃₁,f, which is the charge on its faces for a stretch in the plane, is up to 0.22 C/m² in size, with the film's normal along (x, y, z) = (0.81, 0.00, 0.59). With that normal, e₃₁,f is +0.22 C/m² for a stretch along (x, y, z) = (0.00, 1.00, 0.00), against +0.19 for one across that. Of the +0.22, −0.45 comes from the electrons with the atoms held, and +0.67 from the atoms' shifts, to which the vibration at 253 cm⁻¹ (79% Mg and 12% Te, by kinetic energy) gives +0.37. The harvesting figure e₃₁,f²/ε is up to 0.7 GPa, with the normal along (x, y, z) = (0.81, 0.00, 0.58), where the film's relative permittivity is 7.3.", "In size, the largest longitudinal d is 5.6 pC/N, along (x, y, z) = (0.82, 0.00, 0.58). The largest voltage coefficient g of a plate with electrodes on its faces, which is d over the free crystal's permittivity, both along its normal, is 85.3 mV m/N, along (x, y, z) = (0.82, 0.00, 0.57). The largest shear coefficient of any cut is 10.7 pC/N in size, with the field along c, and the shear in the plane normal to the field. The crystal isn't polar, so an equal pressure on all sides gives no polarisation."]}, "run_times": {"this_property": ["r²SCAN+rVV10 finite-difference Γ-point phonons with their ground state (10 atoms, 49 k-points): 68 s on 16 vCPUs (AMD EPYC).", "r²SCAN DFPT permittivity and Born charges with their ground state (10 atoms, 49 k-points, further k-points of its own for the field's response): 19 s on 16 vCPUs (AMD EPYC).", "r²SCAN+rVV10 single point with Berry-phase polarisation, 4 runs (10 atoms, 6×6×6 k-mesh): 71 s to 2.7 min each on 4 vCPUs, summing to 8.6 min.", "r²SCAN+rVV10 single point with Berry-phase polarisation (10 atoms, 6×6×6 k-mesh): 43 s on 16 vCPUs (AMD EPYC).", "Together these used 69 vCPU-minutes."]}}